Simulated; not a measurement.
{"formula": "Bi6Cu3S10I", "space_group": "Pnma", "property": "an insulator's quasiparticle gap, as photoemission measures it", "method": {"name": "G₀W₀, starting from the crystal as relaxed in r²SCAN", "program": "dft", "settings": {"start": "r²SCAN"}, "as_run": ["G₀W₀ from r²SCAN, by the DFT code, on the structure that r²SCAN relaxed in the DFT code, with the screening's full dependence on frequency and without spin–orbit coupling or phonons."], "by_quantity": ["band gap, least direct gap: G₀W₀ from r²SCAN"], "in_general": "One step of many-body perturbation theory corrects a starting functional's band edges for screened exchange and correlation. Excitons, phonons and spin–orbit coupling, which usually lower absorption edges, are left out. Started from r²SCAN it averaged 0.1 eV above 24 simple solids' measured gaps, and started from HSE06 0.3, scattering by 0.2. Those tests extrapolated the basis, where this calculation takes the DFT code's correction for it, and their errors needn't hold where compact d or f levels form a band edge. The DFT code calculates the quasiparticle levels. Our own scripts extrapolate them in k-points, apply the DFT code's correction for the incomplete basis, interpolate the corrections onto the crystal's denser bands, and for heavy atoms may estimate spin–orbit coupling from its effect in r²SCAN."}, "notes": ["G₀W₀ from r²SCAN, by the DFT code, on the structure that r²SCAN relaxed in the DFT code, with the screening's full dependence on frequency and without spin–orbit coupling or phonons."], "caution": "Some of these results are doubtful; see the notes after them.", "values": {"band_gap_by_G₀W₀_from_r²SCAN_in_eV": 1.28, "least_direct_gap_by_G₀W₀_from_r²SCAN_in_eV": 1.28, "excess_of_the_least_direct_gap_over_the_band_gap_by_G₀W₀_from_r²SCAN_in_eV": 0}, "structure": {"cell": {"a": 17.615, "b": 4.001, "c": 27.487}, "sites": [["Bi", "4c", 0.0132, 0.25, 0.1483], ["Bi", "4c", 0.1341, 0.25, 0.7413], ["Bi", "4c", 0.2427, 0.25, 0.3441], ["Bi", "4c", 0.339, 0.25, 0.0744], ["Bi", "4c", 0.4013, 0.25, 0.507], ["Bi", "4c", 0.4547, 0.25, 0.9374], ["Cu", "4c", 0.0528, 0.25, 0.3124], ["Cu", "4c", 0.3178, 0.25, 0.6146], ["Cu", "4c", 0.3394, 0.25, 0.7505], ["S", "4c", 0.0311, 0.25, 0.9473], ["S", "4c", 0.0817, 0.25, 0.5121], ["S", "4c", 0.1341, 0.25, 0.0783], ["S", "4c", 0.1468, 0.25, 0.8365], ["S", "4c", 0.1955, 0.25, 0.6344], ["S", "4c", 0.2401, 0.25, 0.249], ["S", "4c", 0.3788, 0.25, 0.83], ["S", "4c", 0.4, 0.25, 0.6792], ["S", "4c", 0.4716, 0.25, 0.2516], ["S", "4c", 0.4775, 0.25, 0.1154], ["I", "4c", 0.2514, 0.25, 0.9545]], "relaxed_in": "r²SCAN", "starting_structure": "a measured one from the Crystallography Open Database"}, "notes_on_the_results": {"notes": ["Band gap by G₀W₀: 1.28 eV, direct, at Γ.", "In r²SCAN, G₀W₀'s two edge states lie 0.78 eV apart. With bare exact exchange in place of r²SCAN's exchange and correlation they would lie 8.4 eV apart, so screening takes back 7.1 eV. The quasiparticles' weights Z are 0.70 at the top and 0.78 at the bottom.", "Convergence: 5 k-points, with the screening and the empty bands cut off at 100 eV, give an unconverged 0.84 eV between the final edge states. Extrapolating the mesh, from 3 and 5 points, changes that by +0.05 eV. The DFT code's own correction for the incomplete basis, taken from two further runs on that finer mesh, one without it and one with it and with the program's own choice of bands and screening cutoff, changes those states' separation by +0.39 eV. The numerical error is about ±0.25 eV, mostly from the basis. That error's share from the basis isn't measured for this crystal, but is taken as 40% of the correction, and at least 0.25 eV.", "The compact d levels of Cu converge very slowly with the basis in GW, so where they form a band edge, the gap rests on the DFT code's correction for that basis, and may be off by a few tenths of an eV. Spin–orbit coupling narrows r²SCAN's gap by 0.28 eV, and with its effect on each edge G₀W₀ would give about 1.00 eV."], "on_the_method": {"caveats": ["The compact d levels of Cu converge very slowly with the basis in GW, so where they form a band edge, the gap rests on the DFT code's correction for that basis, and may be off by a few tenths of an eV.", "The numerical error is about ±0.25 eV, mostly from the basis. That error's share from the basis isn't measured for this crystal, but is taken as 40% of the correction, and at least 0.25 eV."], "uncertainty_of_the_calculation": {"band gap": "0.25 eV"}}}, "run_times": {"this_calculation": ["G₀W₀@r²SCAN quasiparticle energies with their ground state, 2 runs (80 atoms, 4,847 bands, 100 eV screening cutoff): 5.4 min (3 k-points) and 9.0 min (5 k-points) on 60 vCPUs (AMD EPYC).", "G₀W₀@r²SCAN quasiparticle energies without the basis correction, with their ground state (80 atoms, 5 k-points, 4,847 bands, 100 eV screening cutoff): 20 min on 60 vCPUs (Intel Xeon).", "G₀W₀@r²SCAN quasiparticle energies with the basis correction, with their ground state (80 atoms, 5 k-points, 2,786 bands, 100 eV screening cutoff): 3.2 min on 60 vCPUs (Intel Xeon).", "r²SCAN single point with band energies, 3 runs (80 atoms): from 53 s (14 k-points, bands at 2 k-points) to 76 s (10 k-points, bands at 9 k-points) on 16 vCPUs (Intel Xeon), summing to 3.0 min.", "r²SCAN+SOC single point with band energies, 2 runs (80 atoms, 10 k-points): 3.5 min (bands at 9 k-points) and 6.2 min (with a search for the band edges over many further k-points) on 16 vCPUs (AMD EPYC).", "Together these used 41 vCPU-hours."]}}